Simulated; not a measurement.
{"formula": "CsTlZn2Cl8", "space_group": "R-3", "property": "spin–orbit splittings at the band edges", "method": {"name": "r²SCAN with spin–orbit coupling", "program": "dft", "known_error": "In our tests on 11 semiconductors with no atom heavier than tellurium, r²SCAN's split-off energies were typically 5% under the measured ones (in Carrier and Wei, arXiv:cond-mat/0403409), while its gaps are usually too narrow, and its spin splittings have had only one test against measurement (Sakano et al., arXiv:1205.3005)."}, "notes": ["The bands, and so the gap, were made self-consistent with spin–orbit coupling, with no atom moved.", "The crystal has an inversion, which with time reversal keeps every level twofold, so no band's spins are split.", "Coordinates of k are in the reciprocal axes of the conventional cell.", "The remaining notes are on the crystal's structure and ground state.", "The gap of a halide in r²SCAN+rVV10 is typically 25 to 35% too narrow, by our tests."], "caution": "The crystal's structure or ground state is in some doubt; see the notes after the results.", "values": {"r²SCAN_gap_without_the_coupling_eV": 1.76, "r²SCAN_gap_with_the_coupling_eV": 1.75, "valence_top_at": "zone-boundary point k = (0, 0, 1.5)", "conduction_bottom_at": "Γ", "valence_spin_splitting_meV": 0, "valence_spin_splitting_coefficient_α_eV_Å": 0, "conduction_spin_splitting_meV": 0, "conduction_spin_splitting_coefficient_α_eV_Å": 0}, "structure": {"cell": {"a": 6.324, "c": 27.596}, "sites": [["Cs", "3a", 0, 0, 0], ["Tl", "3b", 0, 0, 0.5], ["Zn", "6c", 0, 0, 0.2492], ["Cl", "6c", 0, 0, 0.3284], ["Cl", "18f", 0.0104, 0.3472, 0.7788]], "relaxed_in": "r²SCAN+rVV10", "starting_structure": "a calculated one from the Alexandria database"}, "ground_state": {"method": "r²SCAN+rVV10", "program": "dft", "energy_above_hull_meV_per_atom": 26, "magnetic_order": "none"}, "notes_on_the_results": {"notes": ["Without the coupling, neither edge is a threefold level that lies clear of the other bands, so no split-off energy is given.", "The remaining notes are on the crystal's structure and ground state.", "The crystal's relaxation moved far from the starting structure."]}, "run_times": {"this_property": ["r²SCAN single point, 2 runs (12 atoms): 9 s (196 k-points) and 13 s (32 k-points) on 4 vCPUs.", "r²SCAN single point with band energies, 3 runs (12 atoms, 32 k-points): from 6 s (bands at 15 k-points) to 9 s (bands at 51 k-points) on 4 vCPUs (AMD EPYC), summing to 22 s.", "r²SCAN+SOC single point with band energies (12 atoms, 32 k-points, with a search for the band edges over many further k-points): 18 s on 16 vCPUs (AMD EPYC).", "Together these used 7.7 vCPU-minutes."]}}